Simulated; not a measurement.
{"formula": "UNiAl", "space_group": "P-62m", "property": "altermagnetism and spin splitting", "method": {"name": "r²SCAN", "program": "dft", "known_error": "Its classing of a given order agreed with a second analysis for all 137 antiferromagnets in our tests, so it is as sure as the calculated order and structure."}, "notes": ["The values leave out spin–orbit coupling.", "The remaining notes are on the crystal's structure and ground state.", "A partly filled 5f shell has several states in r²SCAN, and a calculation can end in one that is up to 0.1 eV per atom above the lowest, with another gap and another ranking of the magnetic orders. In our tests, r²SCAN's volumes for metals with moments on uranium ran from 4% too small to 7% too large.", "The moments on uranium are the spins alone, without the orbital moment, which opposes the spin and is usually as large or larger. The real moments on uranium, and their order, may be quite different, and in many such metals they vanish.", "DFT can miss strong correlation in the 5f bands of uranium, so the real states at the Fermi level may be quite different.", "r²SCAN can give a metal moments that are too large, or that the real one lacks, and can choose the wrong order."], "caution": "The crystal's structure or ground state is in some doubt; see the notes after the results.", "structure": {"cell": {"a": 6.767, "c": 3.985}, "sites": [["U", "3f", 0.4289, 0, 0], ["Ni", "1a", 0, 0, 0], ["Ni", "2d", "1/3", "2/3", 0.5], ["Al", "3g", 0.7688, 0, 0.5]], "relaxed_in": "r²SCAN", "starting_structure": "a calculated one from the Materials Project"}, "values": {"is_altermagnet": false, "largest_spin_moment_within_a_sphere_μB": 1.95}, "ground_state": {"method": "r²SCAN", "program": "dft", "energy_above_hull_meV_per_atom": 77, "magnetic_order": "antiferromagnetic"}, "notes_on_the_results": {"notes": ["In the calculated order, spins are opposed in 2/3 of the U–U pairs at 3.48 Å and in all at 3.98 Å. The real crystal's pattern can be another.", "It isn't an altermagnet, since a translation takes one spin's atoms to the other's, which makes the two spins' bands the same at every k-point. None of the orders that were searched is one.", "The remaining notes are on the crystal's structure and ground state.", "In its magnetic order, a distortion strains the crystal by up to 0.2% and shifts atoms by up to 0.01 Å, which is averaged out in the structure that is given.", "Spin–orbit coupling takes the ground state's density of states at the Fermi level from 0.52 to 0.71 per eV per atom. So large a change may come from a sharp peak, and is then unreliable."]}}